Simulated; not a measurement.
{"formula": "Rb2MnF6", "space_group": "Fm-3m", "property": "orbital make-up of the electronic states", "method": {"name": "r²SCAN+U (U = 1.7 eV on Mn), with Löwdin's projections of the states", "program": "our DFT code", "known_error": "In our tests on eleven compounds of Cr to Ni, VASP's U, which acts on other orbitals than our DFT code's, gave the d states 1 to 9 points more of the valence edge, in one made the lowest empty state another band's, and moved the d states' centre up by up to 0.4 eV and the anion's p down by up to 0.6 in the five where those were compared, while another choice of orbitals often changes a share by 10 to 60% of itself."}, "notes": ["Our DFT code projects the states on free atoms' orbitals, made orthogonal by Löwdin's method, and our own script averages over energy, so counts and shares are approximate.", "A shell's centre is the mean energy of the middle 80% of its filled states, over all its element's atoms, and its marks are the means around their 10% and 90% points. Its count includes its share of the bonds, so a formally empty shell has one too.", "What a shell has below the lowest energy that is counted, as in the 2s bands of N, O and F, is left out, so its count can be short.", "Energies are from the valence-band top, and states are counted down to −12 eV, or −17 for Rb 4p. A shell may have gaps between its marks, so its centre is a mean and needn't be a level. Weight in a distant band can pull a mark far out, and the centre too.", "The U lowers the filled states of the shell that it acts on and raises the empty ones, so these figures depend on its size.", "The shares of the highest filled and the lowest empty state are means over any states that are degenerate with them. Those within 0.3 eV can differ, since a flatter band nearby can outweigh that state.", "The rest of the states lies in shells that aren't named, such as most elements' outer s, or in no orbital, as between the atoms. Most metals' empty p shells aren't projected on, so their neighbours' counts and shares take in part of that weight.", "These states are calculated without spin–orbit coupling, which would split Rb 4p.", "The remaining notes are on the crystal's structure and ground state.", "In our tests on five chlorides and bromides, the gap in r²SCAN with a U was up to 1.5 eV too narrow. We have tested no fluoride, whose gap may be several eV too narrow.", "r²SCAN+U can choose the wrong magnetic order, or give one to a crystal that really has none."], "caution": "The crystal's structure or ground state is in some doubt; see the notes after the results.", "structure": {"cell": {"a": 8.472}, "sites": [["Rb", "8c", 0.25, 0.25, 0.25], ["Mn", "4a", 0, 0, 0], ["F", "24e", 0.214, 0, 0]], "relaxed_in": "r²SCAN+U (U = 1.7 eV on Mn)", "starting_structure": "a measured one from the Crystallography Open Database"}, "values": {"filled_shells": {"Rb 4p": {"electrons_per_atom": 6.0, "centre_eV": -6.53, "lower_mark_eV": -6.7, "upper_mark_eV": -6.2}, "Mn 3d": {"electrons_per_atom": 4.6, "centre_eV": -2.99, "lower_mark_eV": -4.2, "upper_mark_eV": 0.0}, "F 2p": {"electrons_per_atom": 5.6, "centre_eV": -1.51, "lower_mark_eV": -3.5, "upper_mark_eV": -0.3}}, "shares_within_0.3_eV_of_the_valence_band_top_percent": {"F 2p": 66, "Mn 3d": 32, "the rest": 2}, "shares_within_0.3_eV_of_the_conduction_band_bottom_percent": {"Mn 3d": 58, "F 2p": 38, "the rest": 4}, "shares_of_the_highest_filled_state_percent": {"F 2p": 61, "Mn 3d": 37, "the rest": 2}, "shares_of_the_lowest_empty_state_percent": {"Mn 3d": 60, "F 2p": 36, "the rest": 4}, "other_spins_edge_below_the_valence_band_top_eV": 0.26, "other_spins_edge_above_the_conduction_band_bottom_eV": 0.69, "top_and_bottom_have_opposite_spins": false}, "ground_state": {"method": "r²SCAN+U", "program": "our DFT code", "energy_above_hull_meV_per_atom": 0, "magnetic_order": "ferromagnetic", "kind_of_order_is_decided_in_this_method": false}, "notes_on_the_results": {"notes": ["The highest energy at which Rb 4p holds most of the states is −6.32 eV, and the next band begins 2.00 eV above that.", "The remaining notes are on the crystal's structure and ground state.", "The magnetic order is undecided, since the lowest states are too close to rank with confidence.", "The gap depends on the order: in r²SCAN+U and on the same k-points, another state, with opposed spins and no net moment, has a gap that is 0.06 eV wider."]}, "run_times": {"this_property": ["Our DFT code, r²SCAN+U single point with density of states (9 atoms, 5×5×5 k-mesh, 12×12×12 k-mesh for the density of states, spin-polarised): 12 s on 16 vCPUs (AMD EPYC)."]}}